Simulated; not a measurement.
{"formula": "LaAg2F11", "space_group": "Ibam", "property": "spin–orbit splittings at the band edges", "method": {"name": "r²SCAN with spin–orbit coupling", "program": "dft", "known_error": "In our tests on 11 semiconductors with no atom heavier than tellurium, r²SCAN's split-off energies were typically 5% under the measured ones (in Carrier and Wei, arXiv:cond-mat/0403409), while its gaps are usually too narrow, and its spin splittings have had only one test against measurement (Sakano et al., arXiv:1205.3005)."}, "notes": ["The bands, and so the gap, were made self-consistent with spin–orbit coupling, with no atom moved.", "The crystal has an inversion, which with time reversal keeps every level twofold, so no band's spins are split.", "Coordinates of k are in the reciprocal axes of the conventional cell.", "The remaining notes are on the crystal's structure and ground state.", "DFT overbinds the F₃⁻ ion. In our test of the free ion, F⁻ and F₂ bind by 1.03 eV in CCSD(T), but by 1.76 in r²SCAN and 1.24 in HSE06. So a crystal that holds it can seem more stable than it is, by about that difference for each ion. In our tests on three salts of Br₃⁻ and I₃⁻, which are measured from the solid halogens, r²SCAN and HSE06 differed by under 0.1 eV, against 0.6 to 0.7 for those of F₃⁻.", "In our tests on oxides and fluorides of Cu or Ag that is beyond divalent, the gap in r²SCAN was typically 45 to 65% narrower than HSE06's, which may itself be too wide."], "values": {"r²SCAN_gap_without_the_coupling_eV": 0.59, "r²SCAN_gap_with_the_coupling_eV": 0.6, "valence_top_at": "Γ", "conduction_bottom_at": "zone-boundary point k = (0, 0, 1)", "valence_spin_splitting_meV": 0, "valence_spin_splitting_coefficient_α_eV_Å": 0, "conduction_spin_splitting_meV": 0, "conduction_spin_splitting_coefficient_α_eV_Å": 0}, "structure": {"cell": {"a": 8.658, "b": 9.954, "c": 10.583}, "sites": [["Ag", "8j", 0.1933, 0.2959, 0], ["La", "4a", 0, 0, 0.25], ["F", "4d", 0.5, 0, 0], ["F", "8j", 0.0991, 0.6497, 0], ["F", "16k", 0.1036, 0.1822, 0.1291], ["F", "16k", 0.2131, 0.0911, 0.3729]], "relaxed_in": "r²SCAN", "starting_structure": "a calculated one from the Alexandria database"}, "ground_state": {"method": "r²SCAN", "program": "dft", "energy_above_hull_meV_per_atom": 85, "magnetic_order": "none"}, "notes_on_the_results": {"notes": ["Without the coupling, neither edge is a threefold level that lies clear of the other bands, so no split-off energy is given."]}, "run_times": {"this_property": ["r²SCAN+SOC single point with band energies (28 atoms, 32 k-points, with a search for the band edges over many further k-points): 39 s on 16 vCPUs (Intel Xeon)."]}}